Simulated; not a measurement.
{"formula": "C11H9CuIN3O", "space_group": "P-1", "property": "effective masses", "method": {"name": "r²SCAN+rVV10 without spin–orbit coupling or phonons, as the bare bands' conductivity masses, averaged over each edge's carriers at 300 K", "program": "The DFT code and BoltzTraP2 26.3.1"}, "notes": ["A carrier's mass is the harmonic mean over directions.", "The distance to the next band is the least at one k-point, among the states within 0.1 eV of the edge.", "A density-of-states mass gives the effective density of states at 300 K, and can lie under the conductivity mass where a band isn't parabolic.", "Spin–orbit coupling on its heavy atoms can change the masses markedly.", "Values are capped at 50 mₑ. A heavier mass is only rough, and the interpolation's noise can make it far too light.", "Coordinates of k are in the reciprocal axes of the conventional cell.", "The remaining notes are on the crystal's structure and ground state.", "r²SCAN binds monovalent Cu in halides too weakly against divalent Cu and the metal, by 0.3 to 0.5 eV for each Cu atom in our tests against measurement. So it makes the real CuCl, CuBr and CuI unstable, and halides with less Cu too stable.", "r²SCAN+rVV10 puts Cu's and Ag's filled d levels too high, so such a compound's gap is typically 0.6 to 1.1 eV too narrow, and can close."], "caution": "Some of these results are doubtful; see the notes after them.", "values": {"electron_mass_mₑ": 4.5, "electron_masses_by_direction_mₑ": {"at 23° from a": 2.4, "at 19° from b": 5.8, "at 5° from the normal to the ab plane": 15}, "electron_density_of_states_mass_mₑ": 3.9, "effective_density_of_conduction_states_at_300_K_per_cm3": 1.9e+20, "conduction_bottom_at": "zone-boundary point k = (0.5, 0, 0)", "distance_to_the_next_conduction_band_eV": 0.04, "hole_mass_mₑ": "over 50", "hole_masses_by_direction_mₑ": {"at 16° from [01−1]": "over 50", "at 11° from [110]": "over 50", "at 20° from [10−1]": "over 50"}, "hole_density_of_states_mass_mₑ": 21, "effective_density_of_valence_states_at_300_K_per_cm3": 2.4e+21, "valence_top_at": "zone-boundary point k = (0.5, 0.5, 0.5)", "distance_to_the_next_valence_band_eV": 0.24}, "structure": {"cell": {"a": 8.567, "b": 8.754, "c": 9.231, "alpha": 69.69, "beta": 69.55, "gamma": 85.41}, "sites": [["Cu", "2i", 0.0652, 0.1041, 0.3617], ["C", "2i", 0.0077, 0.7411, 0.1603], ["C", "2i", 0.1254, 0.8056, 0.8685], ["C", "2i", 0.1474, 0.7538, 0.0205], ["C", "2i", 0.1445, 0.2136, 0.8588], ["C", "2i", 0.1548, 0.1609, 0.0148], ["C", "2i", 0.2213, 0.426, 0.2092], ["C", "2i", 0.3134, 0.713, 0.0358], ["C", "2i", 0.3301, 0.5588, 0.1597], ["C", "2i", 0.3469, 0.2637, 0.3883], ["C", "2i", 0.4536, 0.5382, 0.2307], ["C", "2i", 0.4614, 0.3892, 0.3463], ["O", "2i", 0.4257, 0.9479, 0.837], ["N", "2i", 0.0226, 0.1538, 0.1496], ["N", "2i", 0.2289, 0.2813, 0.3202], ["N", "2i", 0.4483, 0.8032, 0.9495], ["H", "2i", 0.0199, 0.7005, 0.2807], ["H", "2i", 0.1239, 0.4351, 0.1572], ["H", "2i", 0.2289, 0.8139, 0.7569], ["H", "2i", 0.2545, 0.2165, 0.7541], ["H", "2i", 0.2718, 0.1241, 0.0344], ["H", "2i", 0.3495, 0.1445, 0.4774], ["H", "2i", 0.4452, 0.6312, 0.5952], ["H", "2i", 0.4614, 0.0019, 0.2232], ["H", "2i", 0.4603, 0.3607, 0.8043], ["I", "2i", 0.2116, 0.8289, 0.4322]], "relaxed_in": "r²SCAN+rVV10", "starting_structure": "a measured one from the Crystallography Open Database"}, "ground_state": {"method": "r²SCAN+rVV10", "program": "dft", "energy_above_hull_meV_per_atom": 297, "magnetic_order": "none"}, "notes_on_the_results": {"notes": ["The valence band comes within 0.02 eV of its top at the zone-boundary point k = (0.5, 0, 0) too.", "Holes, whose edge lies at the zone-boundary point k = (0.5, 0.5, 0.5): 260 mₑ at 16° from [01−1], 760 at 11° from [110] and 1500 at 20° from [10−1], with a harmonic mean of 520. Their band comes within 0.02 eV of that edge at the zone-boundary point k = (0.5, 0, 0), where the gap counts as direct. Their density-of-states mass, with all bands and valleys, is 21.1 mₑ. At the edge's own wavevector, the next band lies 0.25 eV lower. Among the states within 0.1 eV of the edge, that vertical distance falls to about 0.24 eV.", "The gap of these bands, 1.31 eV, is well under HSE06's with spin–orbit coupling, 2.63, so their edges may be other states than the real ones, or have other shapes."], "on_the_method": {"known_error": "We have no test on bands as narrow as its electrons' and holes', whose masses depend strongly on the functional, and whose real carriers often hop as small polarons."}}, "run_times": {"this_property": ["r²SCAN+rVV10 single point with band energies, 5 runs (52 atoms, 18 k-points): from 12 s (bands at 1 k-point) to 60 s (bands at 276 k-points) on 16 vCPUs (AMD EPYC), summing to 3.4 min.", "BoltzTraP2, band interpolation and Boltzmann transport (52 atoms, 6 bands, 287 irreducible k-points): 2 s on 4 vCPUs (AMD EPYC).", "Together these used 55 vCPU-minutes."]}}